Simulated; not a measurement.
{"formula": "SrNiPd2In4", "space_group": "R-3m", "property": "orbital make-up of the electronic states", "method": {"name": "r²SCAN, with Löwdin's projections of the states", "program": "our DFT code", "known_error": "In our tests on 61 crystals, our DFT code and VASP agreed within 0.05 eV on a centre and 1 point on a share nine times in ten, but another choice of orbitals often changes a share by 10 to 60% of itself, and typically moves a centre by 0.1 eV, or by 0.3 for an early metal's d and 0.7 for a metal's p."}, "notes": ["Our DFT code projects the states on free atoms' orbitals, made orthogonal by Löwdin's method, and our own script averages over energy, so counts and shares are approximate.", "A shell's centre is the mean energy of the middle 80% of its filled states, over all its element's atoms, and its marks are the means around their 10% and 90% points. Its count includes its share of the bonds, so a formally empty shell has one too.", "Energies are from the Fermi level, and states are counted down to −12 eV, or −17 for In 5s and In 5p. A shell may have gaps between its marks, so its centre is a mean and needn't be a level. Weight in a distant band can pull a mark far out, and the centre too.", "Densities of states are of both spins, and are converged to about 5%, except beside narrow peaks and in dips. Those at the Fermi level are averaged over about 0.1 eV, so beside a steep edge they take in its tail.", "The rest of the states lies in shells that aren't named, such as most elements' outer s, or in no orbital, as between the atoms. Most metals' empty p shells aren't projected on, so their neighbours' counts and shares take in part of that weight.", "The empty d shell of Sr is projected on for the shares, and not for the counts.", "The d shell of Sr is wide enough to take in part of the neighbours' states, so its weight at the Fermi level can be too high.", "These states are calculated without spin–orbit coupling, which would split In 5p."], "structure": {"cell": {"a": 4.508, "c": 29.676}, "sites": [["Sr", "3a", 0, 0, 0], ["Ni", "3b", 0, 0, 0.5], ["Pd", "6c", 0, 0, 0.2299], ["In", "6c", 0, 0, 0.1359], ["In", "6c", 0, 0, 0.4072]], "relaxed_in": "r²SCAN", "starting_structure": "a calculated one from the Alexandria database"}, "values": {"filled_shells": {"Ni 3d": {"electrons_per_atom": 9.0, "centre_eV": -1.58, "lower_mark_eV": -2.7, "upper_mark_eV": -0.8}, "Pd 4d": {"electrons_per_atom": 9.4, "centre_eV": -3.27, "lower_mark_eV": -4.7, "upper_mark_eV": -1.9}, "In 5s": {"electrons_per_atom": 1.2, "centre_eV": -5.78, "lower_mark_eV": -8.6, "upper_mark_eV": -1.5}, "In 5p": {"electrons_per_atom": 2.2, "centre_eV": -3.02, "lower_mark_eV": -7.1, "upper_mark_eV": -0.6}}, "states_at_the_fermi_level_per_eV_per_atom": 0.37, "mean_states_per_eV_per_atom_in_ranges_from_the_fermi_level": {"−1.5 to 0 eV": 0.68, "−0.3 to 0 eV": 0.37, "0 to 0.3 eV": 0.36, "0 to 1.5 eV": 0.35}, "shares_at_the_fermi_level_percent": {"In 5p": 44, "Ni 3d": 17, "Pd 4d": 13, "Sr 4d": 12, "In 5s": 7, "the rest": 6}, "states_at_the_fermi_level_per_eV_per_atom_of_its_element": {"Sr 4d": 0.36, "Ni 3d": 0.5, "Pd 4d": 0.19, "In 5s": 0.054, "In 5p": 0.33}}, "ground_state": {"method": "r²SCAN", "program": "our DFT code", "energy_above_hull_meV_per_atom": 82, "magnetic_order": "none"}, "notes_on_the_results": {"notes": ["Within 1.5 eV of the Fermi level the density of states, per eV and atom and averaged over about 0.1 eV, is highest (1.85) at the lower end of that range. Within 1.5 eV of the Fermi level it is lowest (0.24) at the upper end of that range."]}, "run_times": {"this_property": ["Our DFT code, r²SCAN single point with density of states, 2 runs (8 atoms, 9×9×9 k-mesh, 17×17×17 k-mesh for the density of states): 35 to 48 s each on 16 vCPUs.", "Of these, the runs added for the analysis of the shells (methods run: r²SCAN) used 9.3 vCPU-minutes.", "Of these, the runs added for the analysis of the Fermi level (methods run: r²SCAN) used 13 vCPU-minutes.", "A calculation may also rest on runs that weren't added for it."]}}